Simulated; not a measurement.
{"formula": "CuPt2Se4", "space_group": "P2/m", "property": "electric field gradients and quadrupole couplings", "method": {"name": "r²SCAN", "program": "dft", "known_error": "In our tests on 74 crystals, 83 quadrupole couplings of various elements lay typically 10% from the measured ones, and within 25% four times in five, though small ones can be far off."}, "notes": ["The gradients are for atoms at rest. Vzz is the tensor's principal value of largest size. A coupling is the size of eQVzz/h, for the isotope's tabulated quadrupole moment Q (Stone, IAEA, INDC(NDS)-0833, 2021). A site's number counts its element's sites in the structure's order.", "Spin–orbit coupling is left out, which can move the gradients at and beside Pt. In our tests it moved some heavy elements' by next to nothing, and Bi's in Bi₂Se₃ by over half.", "The remaining notes are on the crystal's structure and ground state.", "r²SCAN puts Cu's and Ag's filled d levels too high, so such a compound's gap is typically 0.6 to 1.1 eV too narrow, and can close."], "caution": "Some of these results are doubtful; see the notes after them.", "values": {"sites": {"Cu": {"Vzz_1e21_V_per_m2": -1.99, "asymmetry": 0.61, "Vzz_axis": "at 81° to its shortest bond (to Se)", "isotope": "63Cu", "quadrupole_coupling_size_MHz": 10.6, "highest_NQR_line_MHz": 5.62}, "Pt1": {"Vzz_1e21_V_per_m2": null}, "Pt2": {"Vzz_1e21_V_per_m2": null}, "Pt3": {"Vzz_1e21_V_per_m2": null}, "Se1": {"Vzz_1e21_V_per_m2": -26.1, "asymmetry": 0.04}, "Se2": {"Vzz_1e21_V_per_m2": -7.69, "asymmetry": 0.39}, "Se3": {"Vzz_1e21_V_per_m2": -9.02, "asymmetry": 0.89}}}, "structure": {"cell": {"a": 6.536, "b": 7.304, "c": 6.69, "beta": 114.75}, "sites": [["Cu", "2m", 0.1595, 0, 0.3608], ["Pt", "1b", 0, 0.5, 0], ["Pt", "1h", 0.5, 0.5, 0.5], ["Pt", "2j", 0.5, 0.2497, 0], ["Se", "2m", 0.2484, 0, 0.7555], ["Se", "2n", 0.2408, 0.5, 0.7782], ["Se", "4o", 0.2806, 0.2679, 0.2309]], "relaxed_in": "r²SCAN", "starting_structure": "a calculated one, made by putting other elements into a structure from the Materials Project or the Crystallography Open Database and relaxing it with the learned potential PET-OMat"}, "ground_state": {"method": "r²SCAN", "program": "dft", "energy_above_hull_meV_per_atom": 15, "magnetic_order": "none"}, "notes_on_the_results": {"notes": ["In 10²¹ V/m², Vzz comes out as −8.66 (asymmetry 0.09) at Pt1, +12.8 (asymmetry 0.31) at Pt2 and +4.98 (asymmetry 0.57) at Pt3. That isn't given as a value, since it's what is left of large parts that cancel, on which our codes have disagreed.", "By Löwdin's projections, Cu's d orbitals hold 9.77 electrons, and dxy + dx²−y² − (dxz + dyz)/2 − dz² is −0.03, with z along the axis of Vzz. These counts move charge from anions to cations, so they compare only between sites with like neighbours, and to about 0.03 electron. A positive imbalance makes Vzz more positive, but uneven p orbitals, which aren't counted, often outweigh it.", "At Se1, Se2 and Se3, a coarser mesh of k-points may change the gradient by up to a quarter, or by 0.04 × 10²¹ V/m² where it is small.", "Where the asymmetry is near 1, Vzz's sign and axis say little."]}, "run_times": {"this_property": ["r²SCAN single point with electric field gradients, 2 runs (14 atoms): 17 s (300 k-points) and 37 s (700 k-points) on 16 vCPUs (AMD EPYC).", "r²SCAN single point (14 atoms, 300 k-points): 25 s on 16 vCPUs (AMD EPYC).", "Together these used 21 vCPU-minutes."]}}